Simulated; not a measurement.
{"material": "amorphous Hf₀.₆Ga₀.₄O₁.₈ on Si", "family": "amorphous insulators on silicon, germanium and other cubic channels", "design": {"channel": "Si", "host": "Hf", "guest": "Ga", "share": 0.4, "nitrogen": 0}, "what": "one periodic stack of amorphous Hf₀.₆Ga₀.₄O₁.₈ and Si(001), with two interfaces", "formula": "Ga16Hf24O88Si88", "method": "A stack is periodic, with two abrupt interfaces on Si(001), and has no native oxide, interlayer, hydrogen or fixed charge. The insulator has just enough extra anions to take the electrons of the faces' cut bonds. The insulator was melted and quenched between the faces by the learned potential PET-MAD, with every mass set to 25 u, under restraints that keep the channel whole, its back bonds free of anions, the anions apart and the film unpolarised. Then r²SCAN relaxed it for up to about eight steps at one k-point, with the channel's inner planes held, and lined up the two sides by the potentials at their atoms. The insulator's edges are medians over 6 cells of the glass alone, which PET-MAD quenched and r²SCAN relaxed. They are from PBE0 with 1/ε∞ of exact exchange, in one snapshot of PET-MAD's zero-point and 300 K vibrations. The channel's edges are HSE06's at r²SCAN's lattice, with the valence edge raised as spin–orbit coupling raises r²SCAN's. The code is our DFT code, but for the channel's lattice and spin–orbit shift and the glass's ε∞, which are VASP's.", "check_against_measurements": {"summary": "This method failed its check, against internal photoemission from one group on 12 channels and photoemission from seven groups on silicon. Between channels, a change in the insulator's conduction edge over the channel's valence edge was 0.68 eV off (root mean square), where 0.5 was allowed and predicting no change gives 0.70. A change of insulator was 0.69 eV off for electrons, against 0.64, and 0.87 for holes, against 0.92. Without silica, both were about twice as far off as predicting no change. Against internal photoemission, the conduction edges of insulators other than silica lay 0.5 eV too low on silicon, on average, and 0.5 eV too high on germanium. Barriers for holes were 0.7 eV too high on average, and Al₂O₃'s and HfO₂'s on silicon 0.9 to 2.3 eV too high. Nine of the alloy channels weren't compared, SiGe among them. The channel's gap, which the barrier for electrons subtracts, is unchecked, as are the density, the permittivity and the bonds.", "properties": {}}, "caveats": ["The potential feels no long-range field, and it sets where the ions near the interface end up, and so the interface's dipole. Melting eight pairs again in r²SCAN moved their mean barriers by up to 0.7 eV, and the standard errors leave that out.", "A stack has a gap if r²SCAN gives it over 0.3 eV at its one k-point. The others are averaged in, and the mean is unsound if they are the majority.", "By our own rule, a cell is partly crystallised if its cations' strongest Bragg peak is over half a perfect crystal's. Glassy ones have 0.15 to 0.4 of it, and some lie between.", "The hybrid's gaps of these glasses can miss those of real films by about 2 eV either way. Silica's is 9.9 eV against a measured 8.9 (Afanas'ev and Stesmans, 2000)."], "against_photoemission": "This very pair wasn't compared. In the check's HfO₂ on Si, the insulator's conduction edge over the channel's valence edge is 0.65 eV below the median of 3 series of measurements (whose values span 0.1 eV), and the barrier for holes is 1.12 eV above the median of 6 series of measurements (whose values span 0.6 eV). In the check's Hf₀.₇Si₀.₃O₂ on Si, the insulator's conduction edge over the channel's valence edge is 0.37 eV below the median of 2 series of measurements (whose values span 0.5 eV), and the barrier for holes is 1.20 eV above the median of 2 series of measurements (whose values span 0.6 eV). In the check's Hf₀.₉Si₀.₁O₂ on Si, the insulator's conduction edge over the channel's valence edge is 0.25 eV below one group's measured value, and the barrier for holes is 0.63 eV above one group's measured value. This design may miss by another amount.", "this_stack": {"electron_barrier_ev": 0.778, "hole_barrier_ev": 3.881, "r2scan_gap_at_one_k_point_ev": 1.185}, "mean_of_all_stacks": {"electron_barrier_ev": 0.793, "hole_barrier_ev": 3.866, "percent_with_a_gap": 90.0}, "partly_crystallised": false, "strongest_bragg_peak_of_the_cations": 0.227, "mean_atom_of_the_channel_faces": {"bonds_to_insulator_anions": 2.0, "bonds_to_insulator_cations": 0.0, "bonds_along_the_face": 0.0, "share_with_under_four_bonds": 0.0}, "largest_force_left_ev_angstrom": 0.091, "quench_ps": 13.8, "structure_from_learned_potential": {"lattice_angstrom": [[10.88, 0.0, 0.0], [0.0, 10.88, 0.0], [0.0, 0.0, 30.526]], "sites_fractional": [["Si", 0.02, 0.0284, 0.4511], ["Si", 0.2408, 0.2259, 0.4446], ["Si", 0.9786, 0.4684, 0.4414], ["Si", 0.2508, 0.765, 0.4455], ["Si", 0.4676, 0.9639, 0.448], ["Si", 0.7598, 0.2722, 0.445], ["Si", 0.5213, 0.5136, 0.4468], ["Si", 0.718, 0.7351, 0.4496], ["Si", 0.1287, 0.3677, 0.4002], ["Si", 0.3779, 0.1167, 0.4013], ["Si", 0.114, 0.8783, 0.4029], ["Si", 0.3701, 0.6216, 0.4045], ["Si", 0.6252, 0.3791, 0.3991], ["Si", 0.8693, 0.1216, 0.4044], ["Si", 0.6145, 0.8673, 0.4015], ["Si", 0.8694, 0.6268, 0.4051], ["Si", 0.9959, 0.245, 0.3571], ["Si", 0.2468, 0.9967, 0.3569], ["Si", 0.9951, 0.7489, 0.3584], ["Si", 0.25, 0.4984, 0.3573], ["Si", 0.4994, 0.248, 0.3573], ["Si", 0.7464, 0.9961, 0.3587], ["Si", 0.4933, 0.7437, 0.3565], ["Si", 0.7513, 0.5038, 0.3562], ["Si", 0.125, 0.125, 0.3118], ["Si", 0.375, 0.375, 0.3118], ["Si", 0.125, 0.625, 0.3118], ["Si", 0.375, 0.875, 0.3118], ["Si", 0.625, 0.125, 0.3118], ["Si", 0.875, 0.375, 0.3118], ["Si", 0.625, 0.625, 0.3118], ["Si", 0.875, 0.875, 0.3118], ["Si", 0.0, 0.0, 0.2673], ["Si", 0.25, 0.25, 0.2673], ["Si", 0.0, 0.5, 0.2673], ["Si", 0.25, 0.75, 0.2673], ["Si", 0.5, 0.0, 0.2673], ["Si", 0.75, 0.25, 0.2673], ["Si", 0.5, 0.5, 0.2673], ["Si", 0.75, 0.75, 0.2673], ["Si", 0.125, 0.375, 0.2227], ["Si", 0.375, 0.125, 0.2227], ["Si", 0.125, 0.875, 0.2227], ["Si", 0.375, 0.625, 0.2227], ["Si", 0.625, 0.375, 0.2227], ["Si", 0.875, 0.125, 0.2227], ["Si", 0.625, 0.875, 0.2227], ["Si", 0.875, 0.625, 0.2227], ["Si", 0.0, 0.25, 0.1782], ["Si", 0.25, 0.0, 0.1782], ["Si", 0.0, 0.75, 0.1782], ["Si", 0.25, 0.5, 0.1782], ["Si", 0.5, 0.25, 0.1782], ["Si", 0.75, 0.0, 0.1782], ["Si", 0.5, 0.75, 0.1782], ["Si", 0.75, 0.5, 0.1782], ["Si", 0.125, 0.125, 0.1336], ["Si", 0.375, 0.375, 0.1336], ["Si", 0.125, 0.625, 0.1336], ["Si", 0.375, 0.875, 0.1336], ["Si", 0.625, 0.125, 0.1336], ["Si", 0.875, 0.375, 0.1336], ["Si", 0.625, 0.625, 0.1336], ["Si", 0.875, 0.875, 0.1336], ["Si", 0.0008, 0.0042, 0.0885], ["Si", 0.2492, 0.2491, 0.0873], ["Si", 0.998, 0.505, 0.0891], ["Si", 0.2553, 0.7428, 0.0882], ["Si", 0.4976, 0.0061, 0.0889], ["Si", 0.748, 0.249, 0.0867], ["Si", 0.5039, 0.498, 0.0862], ["Si", 0.7494, 0.7466, 0.09], ["Si", 0.1262, 0.3853, 0.0452], ["Si", 0.3737, 0.1241, 0.0402], ["Si", 0.1272, 0.8718, 0.0474], ["Si", 0.3832, 0.6234, 0.0394], ["Si", 0.6254, 0.3709, 0.0387], ["Si", 0.8786, 0.13, 0.0413], ["Si", 0.6304, 0.8805, 0.0487], ["Si", 0.8669, 0.6212, 0.0432], ["Si", 0.9844, 0.2845, 0.0001], ["Si", 0.27, 0.9649, 0.0003], ["Si", 0.9803, 0.7689, 0.0051], ["Si", 0.2703, 0.4777, 0.996], ["Si", 0.4789, 0.2661, 0.9926], ["Si", 0.775, 0.9737, 0.0015], ["Si", 0.4967, 0.7798, 0.0012], ["Si", 0.768, 0.4794, 0.9928], ["O", 0.038, 0.2519, 0.5447], ["O", 0.7765, 0.7359, 0.7871], ["O", 0.7048, 0.0035, 0.9562], ["Hf", 0.4877, 0.1816, 0.8806], ["O", 0.3261, 0.8721, 0.5684], ["O", 0.1814, 0.237, 0.7844], ["O", 0.5092, 0.7841, 0.8764], ["O", 0.3162, 0.2681, 0.4865], ["O", 0.7599, 0.1745, 0.7628], ["O", 0.8463, 0.6137, 0.7162], ["O", 0.3005, 0.4209, 0.8201], ["O", 0.2765, 0.1602, 0.5665], ["Ga", 0.854, 0.0651, 0.7327], ["O", 0.5494, 0.1343, 0.7187], ["O", 0.9752, 0.2898, 0.8238], ["O", 0.7763, 0.432, 0.543], ["O", 0.7495, 0.0678, 0.5399], ["O", 0.5768, 0.764, 0.9554], ["Hf", 0.9278, 0.084, 0.5578], ["O", 0.3695, 0.3687, 0.9826], ["O", 0.7288, 0.6564, 0.5778], ["Ga", 0.7413, 0.5166, 0.6834], ["O", 0.2725, 0.4779, 0.529], ["O", 0.3513, 0.9675, 0.7303], ["O", 0.88, 0.3815, 0.9809], ["O", 0.9757, 0.3625, 0.7359], ["O", 0.965, 0.6734, 0.8717], ["Hf", 0.0002, 0.9849, 0.6558], ["Hf", 0.4807, 0.0182, 0.7675], ["Hf", 0.2509, 0.4369, 0.6633], ["O", 0.4789, 0.6423, 0.5664], ["O", 0.8435, 0.2337, 0.5889], ["O", 0.1373, 0.4751, 0.8736], ["O", 0.5562, 0.6977, 0.7471], ["Hf", 0.7299, 0.7874, 0.7245], ["Ga", 0.5831, 0.4369, 0.8162], ["O", 0.0448, 0.7055, 0.9636], ["Ga", 0.6614, 0.9344, 0.523], ["O", 0.5513, 0.3932, 0.5718], ["O", 0.2841, 0.3645, 0.6043], ["Ga", 0.3488, 0.2955, 0.7798], ["O", 0.3917, 0.5552, 0.6671], ["O", 0.6505, 0.1743, 0.6289], ["Hf", 0.1111, 0.4146, 0.8127], ["O", 0.1559, 0.0651, 0.6851], ["Ga", 0.627, 0.2792, 0.7419], ["O", 0.6275, 0.6175, 0.4683], ["O", 0.3814, 0.8696, 0.9875], ["Hf", 0.3603, 0.7274, 0.6017], ["O", 0.2057, 0.9947, 0.9534], ["Ga", 0.4826, 0.6756, 0.6932], ["O", 0.0148, 0.1191, 0.8821], ["O", 0.495, 0.4529, 0.4944], ["Hf", 0.5875, 0.6259, 0.9091], ["Hf", 0.1454, 0.588, 0.5343], ["O", 0.3549, 0.8679, 0.4567], ["Hf", 0.1582, 0.136, 0.9177], ["O", 0.2173, 0.5114, 0.9471], ["Hf", 0.3342, 0.8862, 0.8661], ["O", 0.88, 0.361, 0.4584], ["O", 0.7235, 0.3966, 0.7864], ["Hf", 0.0656, 0.0944, 0.8213], ["O", 0.9127, 0.7022, 0.6291], ["O", 0.4341, 0.0018, 0.9031], ["O", 0.3922, 0.7961, 0.6626], ["Ga", 0.2897, 0.9455, 0.6763], ["O", 0.871, 0.9413, 0.6067], ["O", 0.6058, 0.8909, 0.579], ["Hf", 0.3212, 0.4285, 0.8881], ["Ga", 0.9934, 0.5354, 0.7274], ["O", 0.9801, 0.9326, 0.8167], ["Ga", 0.8626, 0.3054, 0.7806], ["O", 0.1323, 0.8477, 0.6587], ["O", 0.6051, 0.5924, 0.84], ["O", 0.7073, 0.5346, 0.948], ["O", 0.0011, 0.1122, 0.7568], ["O", 0.8976, 0.1453, 0.6783], ["Hf", 0.6758, 0.2462, 0.5568], ["O", 0.1315, 0.1277, 0.4552], ["O", 0.6977, 0.355, 0.6947], ["Hf", 0.591, 0.7677, 0.8128], ["O", 0.063, 0.0775, 0.6043], ["Ga", 0.9408, 0.3874, 0.5338], ["O", 0.8817, 0.873, 0.9883], ["O", 0.825, 0.4427, 0.6382], ["O", 0.2706, 0.3313, 0.7172], ["O", 0.5048, 0.3601, 0.8628], ["O", 0.6547, 0.6679, 0.6699], ["Hf", 0.3781, 0.3293, 0.5446], ["Ga", 0.7915, 0.2632, 0.6485], ["Hf", 0.4044, 0.0357, 0.5725], ["O", 0.7261, 0.8323, 0.8649], ["O", 0.7456, 0.8148, 0.4933], ["O", 0.4296, 0.8742, 0.809], ["O", 0.6405, 0.9146, 0.7662], ["Ga", 0.1446, 0.2356, 0.5972], ["O", 0.8764, 0.9084, 0.7097], ["Ga", 0.8599, 0.5599, 0.597], ["O", 0.6923, 0.2482, 0.4905], ["Hf", 0.1087, 0.6384, 0.909], ["O", 0.5054, 0.1762, 0.5506], ["O", 0.6336, 0.0814, 0.8683], ["Hf", 0.8853, 0.7934, 0.8352], ["Hf", 0.6144, 0.9367, 0.9062], ["O", 0.2316, 0.7483, 0.8851], ["O", 0.4327, 0.1583, 0.8079], ["O", 0.2981, 0.2469, 0.896], ["Hf", 0.1078, 0.2239, 0.7157], ["O", 0.5158, 0.9852, 0.4981], ["O", 0.1068, 0.3021, 0.6538], ["Hf", 0.7327, 0.8168, 0.6167], ["O", 0.0229, 0.5016, 0.4915], ["O", 0.0721, 0.2335, 0.9615], ["Ga", 0.571, 0.0618, 0.6632], ["O", 0.1072, 0.5614, 0.6809], ["O", 0.6543, 0.9058, 0.6706], ["Ga", 0.0761, 0.6929, 0.6429], ["O", 0.19, 0.6541, 0.5978], ["O", 0.1866, 0.7138, 0.4897], ["O", 0.218, 0.0238, 0.8519], ["O", 0.0618, 0.5603, 0.7806], ["O", 0.4351, 0.5492, 0.9145], ["O", 0.4986, 0.3732, 0.7659], ["O", 0.4121, 0.0344, 0.6388], ["Hf", 0.6104, 0.542, 0.5409], ["O", 0.9765, 0.0038, 0.5011], ["O", 0.5214, 0.2198, 0.9446], ["O", 0.004, 0.5105, 0.5721]]}, "structure_after_r2scan": {"lattice_angstrom": [[10.88, 0.0, 0.0], [0.0, 10.88, 0.0], [0.0, 0.0, 30.526]], "sites_fractional": [["Si", 0.0251, 0.0311, 0.4503], ["Si", 0.2425, 0.2292, 0.4437], ["Si", 0.9819, 0.4715, 0.4408], ["Si", 0.255, 0.7684, 0.4452], ["Si", 0.4698, 0.9663, 0.4477], ["Si", 0.7629, 0.2771, 0.4445], ["Si", 0.5237, 0.5174, 0.4461], ["Si", 0.7211, 0.7381, 0.4485], ["Si", 0.13, 0.3699, 0.3998], ["Si", 0.3799, 0.119, 0.4015], ["Si", 0.1176, 0.8804, 0.4029], ["Si", 0.3714, 0.6234, 0.4046], ["Si", 0.6269, 0.3819, 0.3991], ["Si", 0.8714, 0.1236, 0.4052], ["Si", 0.6164, 0.8698, 0.4013], ["Si", 0.8723, 0.63, 0.4052], ["Si", 0.9968, 0.2463, 0.357], ["Si", 0.2492, 0.9985, 0.3567], ["Si", 0.9981, 0.7512, 0.3581], ["Si", 0.2514, 0.4999, 0.3569], ["Si", 0.5009, 0.2492, 0.357], ["Si", 0.7485, 0.9983, 0.3585], ["Si", 0.4946, 0.7451, 0.3564], ["Si", 0.7531, 0.5061, 0.356], ["Si", 0.125, 0.125, 0.3118], ["Si", 0.375, 0.375, 0.3118], ["Si", 0.125, 0.625, 0.3118], ["Si", 0.375, 0.875, 0.3118], ["Si", 0.625, 0.125, 0.3118], ["Si", 0.875, 0.375, 0.3118], ["Si", 0.625, 0.625, 0.3118], ["Si", 0.875, 0.875, 0.3118], ["Si", 0.0, 0.0, 0.2673], ["Si", 0.25, 0.25, 0.2673], ["Si", 0.0, 0.5, 0.2673], ["Si", 0.25, 0.75, 0.2673], ["Si", 0.5, 0.0, 0.2673], ["Si", 0.75, 0.25, 0.2673], ["Si", 0.5, 0.5, 0.2673], ["Si", 0.75, 0.75, 0.2673], ["Si", 0.125, 0.375, 0.2227], ["Si", 0.375, 0.125, 0.2227], ["Si", 0.125, 0.875, 0.2227], ["Si", 0.375, 0.625, 0.2227], ["Si", 0.625, 0.375, 0.2227], ["Si", 0.875, 0.125, 0.2227], ["Si", 0.625, 0.875, 0.2227], ["Si", 0.875, 0.625, 0.2227], ["Si", 0.0, 0.25, 0.1782], ["Si", 0.25, 0.0, 0.1782], ["Si", 0.0, 0.75, 0.1782], ["Si", 0.25, 0.5, 0.1782], ["Si", 0.5, 0.25, 0.1782], ["Si", 0.75, 0.0, 0.1782], ["Si", 0.5, 0.75, 0.1782], ["Si", 0.75, 0.5, 0.1782], ["Si", 0.125, 0.125, 0.1336], ["Si", 0.375, 0.375, 0.1336], ["Si", 0.125, 0.625, 0.1336], ["Si", 0.375, 0.875, 0.1336], ["Si", 0.625, 0.125, 0.1336], ["Si", 0.875, 0.375, 0.1336], ["Si", 0.625, 0.625, 0.1336], ["Si", 0.875, 0.875, 0.1336], ["Si", 0.0009, 0.0036, 0.0887], ["Si", 0.2494, 0.2493, 0.0876], ["Si", 0.9983, 0.5045, 0.0893], ["Si", 0.2551, 0.7433, 0.0884], ["Si", 0.498, 0.0052, 0.089], ["Si", 0.7486, 0.2486, 0.087], ["Si", 0.5036, 0.4978, 0.0865], ["Si", 0.7501, 0.746, 0.0902], ["Si", 0.1263, 0.3846, 0.0453], ["Si", 0.3729, 0.1238, 0.0405], ["Si", 0.1268, 0.8714, 0.0474], ["Si", 0.3826, 0.6234, 0.0395], ["Si", 0.6254, 0.3709, 0.0393], ["Si", 0.8786, 0.1289, 0.0415], ["Si", 0.6304, 0.8793, 0.0489], ["Si", 0.868, 0.6208, 0.0432], ["Si", 0.9845, 0.2836, 0.001], ["Si", 0.2698, 0.9652, 0.0011], ["Si", 0.9816, 0.7677, 0.0053], ["Si", 0.2708, 0.477, 0.9967], ["Si", 0.4785, 0.266, 0.9943], ["Si", 0.7756, 0.9716, 0.0025], ["Si", 0.4959, 0.7798, 0.0018], ["Si", 0.7687, 0.4787, 0.9942], ["O", 0.044, 0.2558, 0.5431], ["O", 0.7808, 0.7376, 0.7866], ["O", 0.7052, 0.0009, 0.9569], ["Hf", 0.4925, 0.1802, 0.8827], ["O", 0.3302, 0.8731, 0.5719], ["O", 0.1926, 0.2407, 0.7826], ["O", 0.5132, 0.7825, 0.8753], ["O", 0.3198, 0.2753, 0.485], ["O", 0.7705, 0.1756, 0.7615], ["O", 0.8516, 0.617, 0.7162], ["O", 0.3087, 0.4223, 0.8209], ["O", 0.2837, 0.1592, 0.5636], ["Ga", 0.8657, 0.0677, 0.7314], ["O", 0.5577, 0.1354, 0.7183], ["O", 0.9864, 0.2921, 0.8222], ["O", 0.7843, 0.4404, 0.5434], ["O", 0.7575, 0.0746, 0.5379], ["O", 0.5737, 0.763, 0.9552], ["Hf", 0.9354, 0.0877, 0.5561], ["O", 0.3696, 0.3681, 0.9826], ["O", 0.7338, 0.6627, 0.577], ["Ga", 0.7472, 0.5206, 0.6827], ["O", 0.2801, 0.4847, 0.5307], ["O", 0.3556, 0.9749, 0.7296], ["O", 0.8803, 0.3806, 0.9817], ["O", 0.9826, 0.3668, 0.7352], ["O", 0.9715, 0.6788, 0.8704], ["Hf", 0.0094, 0.9889, 0.6537], ["Hf", 0.4868, 0.019, 0.7669], ["Hf", 0.2522, 0.4437, 0.6599], ["O", 0.4873, 0.6497, 0.5669], ["O", 0.8513, 0.2387, 0.588], ["O", 0.1426, 0.4786, 0.8724], ["O", 0.5597, 0.6969, 0.7468], ["Hf", 0.7366, 0.7901, 0.7235], ["Ga", 0.5899, 0.4338, 0.8173], ["O", 0.0466, 0.7077, 0.9628], ["Ga", 0.6683, 0.9417, 0.5209], ["O", 0.5581, 0.3997, 0.5707], ["O", 0.2917, 0.3618, 0.6029], ["Ga", 0.3586, 0.2937, 0.7831], ["O", 0.3929, 0.566, 0.6629], ["O", 0.6606, 0.1809, 0.6292], ["Hf", 0.1201, 0.4181, 0.8113], ["O", 0.1651, 0.0707, 0.6829], ["Ga", 0.6357, 0.2797, 0.7413], ["O", 0.6296, 0.6218, 0.4683], ["O", 0.3815, 0.8704, 0.9881], ["Hf", 0.3663, 0.7255, 0.6036], ["O", 0.2058, 0.9953, 0.9537], ["Ga", 0.4882, 0.6791, 0.6926], ["O", 0.0202, 0.1212, 0.8804], ["O", 0.4985, 0.4569, 0.4941], ["Hf", 0.5904, 0.6251, 0.9094], ["Hf", 0.1506, 0.5925, 0.5335], ["O", 0.3587, 0.8702, 0.4582], ["Hf", 0.1587, 0.1369, 0.9184], ["O", 0.2182, 0.5105, 0.9472], ["Hf", 0.3401, 0.8853, 0.8652], ["O", 0.8833, 0.3651, 0.4591], ["O", 0.7306, 0.394, 0.7878], ["Hf", 0.0733, 0.0959, 0.8201], ["O", 0.9164, 0.7071, 0.6282], ["O", 0.4373, 0.9997, 0.903], ["O", 0.4019, 0.8039, 0.6629], ["Ga", 0.3001, 0.953, 0.6746], ["O", 0.8797, 0.9466, 0.605], ["O", 0.6153, 0.9006, 0.5776], ["Hf", 0.3229, 0.4279, 0.8898], ["Ga", 0.9997, 0.5397, 0.7267], ["O", 0.9789, 0.9393, 0.8155], ["Ga", 0.8713, 0.307, 0.7798], ["O", 0.1388, 0.8511, 0.6576], ["O", 0.6077, 0.5908, 0.8398], ["O", 0.7088, 0.5346, 0.9489], ["O", 0.0124, 0.1167, 0.7551], ["O", 0.9092, 0.1497, 0.6773], ["Hf", 0.6826, 0.2531, 0.5562], ["O", 0.1351, 0.1312, 0.4569], ["O", 0.7073, 0.3591, 0.6954], ["Hf", 0.5954, 0.7659, 0.8118], ["O", 0.0717, 0.0819, 0.6027], ["Ga", 0.9476, 0.3921, 0.5325], ["O", 0.882, 0.8714, 0.9886], ["O", 0.8298, 0.4482, 0.6373], ["O", 0.2713, 0.3432, 0.7137], ["O", 0.5105, 0.3584, 0.8639], ["O", 0.6597, 0.671, 0.6699], ["Hf", 0.3859, 0.3331, 0.5425], ["Ga", 0.8027, 0.2687, 0.6474], ["Hf", 0.4124, 0.0357, 0.5695], ["O", 0.7307, 0.8321, 0.8648], ["O", 0.7505, 0.8186, 0.4923], ["O", 0.4352, 0.8748, 0.8079], ["O", 0.6448, 0.9141, 0.7655], ["Ga", 0.1536, 0.2383, 0.5944], ["O", 0.8831, 0.9106, 0.709], ["Ga", 0.8637, 0.5635, 0.595], ["O", 0.6943, 0.2572, 0.4905], ["Hf", 0.1122, 0.6403, 0.9088], ["O", 0.5138, 0.1811, 0.5516], ["O", 0.638, 0.0814, 0.87], ["Hf", 0.8885, 0.7972, 0.8344], ["Hf", 0.6181, 0.9341, 0.9065], ["O", 0.2371, 0.7487, 0.8852], ["O", 0.4402, 0.1557, 0.8093], ["O", 0.2998, 0.2459, 0.8966], ["Hf", 0.1157, 0.2303, 0.7128], ["O", 0.5178, 0.9902, 0.4985], ["O", 0.1097, 0.3074, 0.6509], ["Hf", 0.7398, 0.8233, 0.6149], ["O", 0.0307, 0.5043, 0.4906], ["O", 0.071, 0.2334, 0.9615], ["Ga", 0.5793, 0.0666, 0.6619], ["O", 0.1106, 0.5666, 0.6801], ["O", 0.6623, 0.9098, 0.6694], ["Ga", 0.0799, 0.6974, 0.6417], ["O", 0.1953, 0.6528, 0.5981], ["O", 0.1909, 0.7192, 0.4899], ["O", 0.2239, 0.0218, 0.8499], ["O", 0.0721, 0.5647, 0.7794], ["O", 0.4392, 0.5475, 0.9151], ["O", 0.5059, 0.3694, 0.7668], ["O", 0.4221, 0.04, 0.6369], ["Hf", 0.6154, 0.549, 0.5398], ["O", 0.9827, 0.0026, 0.5005], ["O", 0.5226, 0.2186, 0.9463], ["O", 0.01, 0.5143, 0.5717]]}, "definitions": "The barrier for holes is the channel's valence edge less the insulator's, and that for electrons is the insulator's conduction edge less the channel's. By our own rule, the glass's valence edge passes over one filled level for every 20 anions, which in oxides usually puts it 0.2 to 0.7 eV under the highest, and with nitrogen can put it further. Its conduction edge passes over up to as many empty levels that are spread over fewer than ten atoms.", "run_times": ["r²SCAN and HSE06 on the channel's crystal in our DFT code (8 atoms): 26 s on 16 vCPUs (Intel Xeon).", "melt, quench and vibrations of the glass with PET-MAD, 6 runs (112 atoms): 1,640 to 2,486 s each on 4 vCPUs (AMD EPYC).", "r²SCAN relaxation of the glass in our DFT code, 6 runs (112 atoms): 163 to 326 s each on 16 vCPUs (AMD EPYC, Intel Xeon).", "levels of the glass in our DFT code, once with HSE06 and twice with dielectric-dependent PBE0, 6 runs (112 atoms): 487 to 642 s each on 16 vCPUs (AMD EPYC).", "melt and quench of the insulator on the channel with PET-MAD, 10 runs (216 atoms): 595 to 1,636 s each on 16 vCPUs (AMD EPYC, Intel Xeon).", "r²SCAN relaxation of the stack in our DFT code, 10 runs (216 atoms): 131 to 555 s each on 16 vCPUs (AMD EPYC, Intel Xeon)."]}